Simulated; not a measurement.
{"formula": "Hf4ZnSnC2", "space_group": "P-6m2", "property": "relaxed structure and formation energy", "method": {"name": "r²SCAN", "program": "dft", "known_error": "On alloys and other crystals with few anions or none in our tests, it missed measured formation enthalpies by 0.05 eV per atom and volumes by 1.5% on average. Its competing phases and elements may have used any of our builds. Put on one zero, their energies agreed within 0.13 meV per atom in nine of ten, but about one magnetic run in fifty ended in another state."}, "notes": ["A learned potential took the relaxation's first steps, and DFT finished it. No distortion of lower symmetry was looked for, except any that an order of spins or orbitals brings, so the crystal may be unstable against one.", "The values with spin–orbit coupling rest on a further run, with no atom moved. All the others leave it out.", "The hull is built from a list of measured and predicted phases of these elements, in the same method. Most of those were relaxed by a learned potential and then loosely by DFT, which in a few left the potential's cell as it was.", "In our tests the cohesive energies of 22 transition metals missed by 0.4 eV per atom on average, and a compound carries its elements' errors in proportion.", "The states at the Fermi level are averaged over about 0.1 eV.", "A label such as Hf1 counts that element's sites, in the structure's order.", "Our list of phases has no other structure of this formula, so none was compared.", "r²SCAN puts grey tin, the reference for Sn, about 0.1 eV per atom too far below white tin, the metal (against the real difference in Mehl et al., arXiv:2010.07168). So a metal's formation energy can be about 0.1 eV too high for each Sn atom, as our fit to measured intermetallics also finds, with a wide scatter. That changes its energy above the hull only where elemental Sn is a competing phase."], "values": {"formation_energy_eV_per_atom": -0.73, "energy_above_hull_meV_per_atom": 52, "cohesive_energy_eV_per_atom": 6.41, "band_gap_eV": 0.0, "states_at_fermi_level_per_eV_per_atom": 0.29, "unenhanced_sommerfeld_coefficient_mJ_per_K2_per_mol_of_atoms": 0.69, "density_g_per_cm3": 11.38, "volume_Å3_per_atom": 16.82, "magnetic_order": "none", "formation_energy_with_spin_orbit_eV_per_atom": -0.732, "band_gap_with_spin_orbit_eV": 0.0, "states_at_fermi_level_with_spin_orbit_per_eV_per_atom": 0.3, "dimensions_of_bonding": 3, "is_polar": false, "nearest_neighbours_Å": {"Hf–C": 2.27, "Hf–Zn": 2.96, "Hf–Sn": 3.07}, "neighbours": {"Hf1": "3 C at 2.27 Å, 3 Sn at 3.07 Å and 9 Hf (3 at 3.12 and 6 at 3.30 Å)", "Hf2": "3 C at 2.28 Å, 3 Zn at 2.96 Å and 9 Hf (3 at 3.12 and 6 at 3.30 Å)", "Zn": "6 Hf at 2.96 Å and 6 Zn at 3.30 Å [anticuboctahedron]", "Sn": "6 Hf at 3.07 Å and 6 Sn at 3.30 Å [anticuboctahedron]", "C": "6 Hf (3 at 2.27 and 3 at 2.28 Å) [CHf₆ octahedron, angles 87 to 93°]"}, "lowest_mixture_of_other_formulas": [{"formula": "Hf3SnC2", "space_group": "P6_3/mmc", "share_of_atoms": 0.5, "formation_energy_eV_per_atom": -0.948, "structure_is_by_analogy": true}, {"formula": "Hf3Zn3C", "space_group": "Fd-3m", "share_of_atoms": 0.292, "formation_energy_eV_per_atom": -0.543, "structure_is_from": "the Materials Project"}, {"formula": "Hf3SnC", "space_group": "Cmcm", "share_of_atoms": 0.208, "formation_energy_eV_per_atom": -0.719, "structure_is_from": "OQMD"}], "energy_above_that_mixture_meV_per_atom": 52}, "structure": {"cell": {"a": 3.298, "c": 14.288}, "sites": [["Hf", "2g", 0, 0, 0.3316], ["Hf", "2h", "1/3", "2/3", 0.1584], ["Zn", "1a", 0, 0, 0], ["Sn", "1d", "1/3", "2/3", 0.5], ["C", "2i", "2/3", "1/3", 0.2455]], "relaxed_in": "r²SCAN", "before_relaxation": {"source": "a calculated one from the Open Quantum Materials Database", "space_group": "P-6m2", "cell": {"a": 3.307, "c": 14.372}, "sites": [["Hf", "2g", 0, 0, 0.3319], ["Hf", "2h", "1/3", "2/3", 0.1599], ["Zn", "1a", 0, 0, 0], ["Sn", "1d", "1/3", "2/3", 0.5], ["C", "2i", "2/3", "1/3", 0.2465]]}}, "notes_on_the_results": {"notes": ["Through its 3 C, each Hf shares edges with 3 Hf, and corners with 9 Hf (Hf–C–Hf 93 to 180°). That count leaves out Zn and Sn.", "The formation energy is relative to hcp Hf, hcp Zn, grey Sn and graphite.", "No lower state came from starting with parallel spins.", "Its electrons could fill whole bands, but these overlap the next by at least 1.78 eV."]}, "run_times": {"relaxation_and_ground_state": ["The learned potential PET-MAD, first guess at the structure, which DFT may not use (8 atoms): 15 s on 4 vCPUs (AMD EPYC).", "r²SCAN single point, 5 runs (8 atoms): from 11 s (363 k-points, light settings) to 28 s (900 k-points) on 4 vCPUs (AMD EPYC), summing to 1.8 min.", "r²SCAN relaxation (8 atoms, 363 k-points, 5 steps): 30 s on 4 vCPUs (AMD EPYC).", "r²SCAN relaxation (8 atoms, 900 k-points, 5 steps): 18 s on 16 vCPUs (AMD EPYC).", "r²SCAN single point with band energies (8 atoms, 432 k-points, bands at 150 k-points): 34 s on 4 vCPUs (AMD EPYC).", "r²SCAN single point with density of states (8 atoms, 162 k-points, 1,296-point k-mesh for the density of states): 22 s on 4 vCPUs (AMD EPYC).", "r²SCAN+SOC single point with density of states (8 atoms, 162 k-points, 1,296-point k-mesh for the density of states): 27 s on 16 vCPUs (AMD EPYC).", "Together these used 26 vCPU-minutes."]}}